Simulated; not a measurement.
{"formula": "Y2Zn16Si", "space_group": "R3m", "property": "Bader charges", "method": {"name": "r²SCAN, with Bader's analysis of the density", "program": "our DFT code", "known_error": "In our tests on over 100 crystals, our DFT code's and VASP's mean charges of an element differed by 0.01 e in the median, and by about 0.3 e at most, in perchlorates, where our DFT code's match a calculation with all the electrons."}, "notes": ["Sites are numbered by element in the order of the structure's list, and are given only where an element's atoms differ by 0.05 e or more.", "A Bader charge is not an oxidation state: in a salt it's usually smaller, and in an alloy it also counts how the atoms share the space.", "Our own script averages the atoms' charges, and gives any maximum of the density on a bond between two like atoms of a non-metal or metalloid to those atoms.", "Electrons between the atoms, as in an electride, count as an atom's unless the density has a maximum there."], "structure": {"cell": {"a": 8.922, "c": 12.81}, "sites": [["Y", "3a", 0, 0, 0], ["Y", "3a", 0, 0, 0.3337], ["Zn", "3a", 0, 0, 0.5753], ["Zn", "9b", 0.1626, 0.8374, 0.1568], ["Zn", "9b", 0.1633, 0.8367, 0.5007], ["Zn", "9b", 0.172, 0.828, 0.845], ["Zn", "18c", 0.0293, 0.3623, 0.334], ["Si", "3a", 0, 0, 0.7695]], "relaxed_in": "r²SCAN", "starting_structure": "a calculated one from the Alexandria database"}, "values": {"mean_charges_e": {"Y": 1.62, "Zn": -0.17, "Si": -0.59}, "charges_of_unlike_sites_e": {"Zn1": -0.03, "Zn2": -0.23, "Zn3": -0.11, "Zn4": -0.19, "Zn5": -0.17}, "mean_basin_volumes_Å3": {"Y": 16.3, "Zn": 15.2, "Si": 19.4}}, "ground_state": {"method": "r²SCAN", "program": "our DFT code", "energy_above_hull_meV_per_atom": 33, "magnetic_order": "none"}, "run_times": {"this_property": ["Our DFT code, r²SCAN single point with Bader charges (19 atoms, 400 k-points): 36 s on 16 vCPUs (AMD EPYC)."]}}